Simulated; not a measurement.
{"formula": "Yb2HfH8", "space_group": "Imm2", "property": "refractive index and optical absorption", "method": {"name": "r²SCAN with spin–orbit coupling, by independent particles, with the shift that would give HSE06's gap without the coupling, and without excitons, local fields or phonons", "program": "dft"}, "notes": ["Optical spectrum by independent particles, in the DFT code with r²SCAN and spin–orbit coupling, on the structure that r²SCAN relaxed, without excitons, local fields or phonons. Each transition is smeared by 0.1 eV, which limits how well an onset is placed.", "The remaining notes are on the crystal's structure and ground state.", "r²SCAN binds trivalent Yb too weakly, by about 0.6 eV for each Yb atom beyond its usual error, and divalent YbCl₂ by 0.4, in our tests against measurement.", "r²SCAN puts ytterbium's filled 4f states too high, so the real gap may be much wider than r²SCAN's.", "With spin–orbit coupling a gap in r²SCAN is usually too narrow, so it needn't be nearer the real one than the gap without."], "caution": "Some of these results are doubtful; see the notes after them.", "structure": {"cell": {"a": 5.056, "b": 10.359, "c": 3.709}, "sites": [["Yb", "4d", 0, 0.325, 0], ["Hf", "2a", 0, 0, 0.1149], ["H", "4c", 0.2545, 0, 0.4999], ["H", "4d", 0, 0.1622, 0.4339], ["H", "8e", 0.241, 0.3603, 0.4937]], "relaxed_in": "r²SCAN", "starting_structure": "a guess, made by putting other elements into another crystal's structure, and relaxing or resizing it with learned potentials"}, "values": {"refractive_index_at_589_nm": null, "onset_of_direct_absorption_at_1_per_μm_eV": null}, "ground_state": {"method": "r²SCAN", "program": "dft", "energy_above_hull_meV_per_atom": 0, "magnetic_order": "none"}, "notes_on_the_results": {"notes": ["Since the unshifted direct gap with the coupling is so narrow, none of the figures in these notes is given as a value.", "Every transition is moved up by 1.17 eV, which without the coupling would make the least direct gap 1.49 eV, as in HSE06. The coupling narrows r²SCAN's least direct gap by 0.18 eV, to 0.15 eV, which the shift makes 1.32 eV. It narrows r²SCAN's band gap by 0.11 eV, and the same change turns the 1.08 eV in HSE06 into 0.97 eV.", "Averaged over polarisations, absorption reaches 1 per μm (10⁴ cm⁻¹) at 1.32 eV, which is 0.34 eV above the band gap of 0.97 eV, and 10 per μm at 1.37 eV. At 589 nm (2.10 eV) it is 68 per μm.", "Up to 8 eV, the mean ε₂, smoothed by 0.1 eV, has peaks of 27 at 1.8 eV, 6.3 at 3.1 eV, 7.7 at 5.4 eV and 7.0 at 6.8 eV.", "With the ions held, the mean permittivity is 13.04 in the static limit, for a long-wave index of 3.61 and a birefringence of 0.274. At 589 nm the mean refractive index is 1.82 (2.09 along a, 1.67 along b and 1.68 along c), with a birefringence of 0.419. That photon's energy lies above the direct gap, so the index there is the real part of a complex one, and can change fast with the wavelength. The mean index doesn't rise from 656 nm to 486, where it is 3.99 and 2.06, so it has no Abbe number.", "Sunlight (AM1.5G) offers 49.7 mA/cm² above the band gap of 0.97 eV, of which a film 500 nm thick on a mirror, with no reflection at its front, absorbs 35.5 by direct transitions. With only the radiative loss of a perfect absorber with that gap, the film's efficiency would be 22.1%.", "Without the coupling, by the same functional and shift, absorption would reach 1 per μm at 1.49 eV, which is 0.41 eV above its band gap of 1.08 eV; at 589 nm the absorption would be 53 per μm and the index 3.94; the film's efficiency would be 20.8%.", "The shift exceeds the unshifted direct gap with the coupling, so the strength of the absorption near the edge is uncertain. The coupling could be strong enough here to have inverted the bands, which this crystal's symmetry wouldn't show. If it has, this isn't an ordinary insulator's spectrum. With the coupling the unshifted direct gap is under 0.15 eV. In this sum one k-point at so narrow a gap stands for its whole cell of the mesh, or is missed, so the absorption near the edge and the permittivity can be out several times over. r²SCAN misplaces the f levels of Yb, so the transitions from or to them are unreliable.", "The remaining notes are on the crystal's structure and ground state.", "Spin–orbit coupling takes the ground state's density of states at the Fermi level from 0.00 to 0.54 per eV per atom."], "on_the_method": {"known_error": "Our tests don't cover a spectrum that fails its checks."}}, "run_times": {"this_property": ["r²SCAN single point (11 atoms, 96 k-points): 6 s on 4 vCPUs (AMD EPYC).", "HSE06 single point with band energies (11 atoms, 243 k-points, bands at 7 k-points): 2.8 min on 16 vCPUs (AMD EPYC).", "r²SCAN+SOC single point with band energies (11 atoms, 160 k-points, with a search for the band edges over many further k-points): 13 s on 16 vCPUs (AMD EPYC).", "r²SCAN+SOC ground state and band symmetries (11 atoms, 8×8×8 k-mesh): 60 s on 16 vCPUs (AMD EPYC).", "r²SCAN+SOC single point with independent-particle optics (11 atoms, 576 k-points, 15,552-point k-mesh for the optics, 82 empty bands): 30 min on 32 vCPUs (Intel Xeon).", "r²SCAN single point with independent-particle optics (11 atoms, 576 k-points, 15,552-point k-mesh for the optics, 82 bands): 1.7 min on 16 vCPUs (AMD EPYC).", "r²SCAN single point with independent-particle optics (11 atoms, 320 k-points, 160-point k-mesh for the optics, 82 bands, k·p interpolation between the k-points): 36 s on 4 vCPUs (AMD EPYC).", "Together these used 17 vCPU-hours."]}}